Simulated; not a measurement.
{"formula": "Y2PuN3", "space_group": "C2/m", "property": "band gap", "method": {"name": "HSE06, without phonons or spin–orbit coupling", "program": "dft", "known_error": "In our tests HSE06 left no gap in two magnets that are measured to have one of about 1 eV or more."}, "notes": ["The calculation keeps the crystal's symmetry, so it could miss a gap that needs orbitals or charges to order, or atoms to pair.", "The remaining notes are on the crystal's structure and ground state.", "A partly filled 5f shell has several states in r²SCAN, and a calculation can end in one that is up to 0.1 eV per atom above the lowest, with another gap and another ranking of the magnetic orders. In our tests, r²SCAN's volumes for metals with moments on plutonium ran from 6% too small to 10% too large.", "The ground state's moments on plutonium are the spins alone, without the orbital moments that spin–orbit coupling brings. The real moments on plutonium, and their order, may be quite different, and in many such metals they vanish.", "DFT can miss strong correlation in the 5f bands of plutonium, so the real states at the Fermi level may be quite different.", "r²SCAN can give a metal moments that are too large, or that the real one lacks, and can choose the wrong order."], "values": {"band_gap_eV": 0.0}, "structure": {"cell": {"a": 6.006, "b": 10.403, "c": 6.038, "beta": 109.36}, "sites": [["Y", "2a", 0, 0, 0], ["Y", "2d", 0, 0.5, 0.5], ["Y", "4g", 0, 0.3333, 0], ["Pu", "4h", 0, 0.1666, 0.5], ["N", "4i", 0.2479, 0, 0.7506], ["N", "8j", 0.2492, 0.168, 0.2517]], "relaxed_in": "r²SCAN", "starting_structure": "a calculated one from the Alexandria database"}, "ground_state": {"method": "r²SCAN", "program": "dft", "energy_above_hull_meV_per_atom": 21, "band_gap_eV": 0.0, "band_gap_with_spin_orbit_eV": 0.0, "magnetic_order": "antiferromagnetic"}, "run_times": {"this_property": ["HSE06 single point with band energies (24 atoms, 42 k-points, bands at 7 k-points, spin-polarised): 73 min on 16 vCPUs (Intel Xeon).", "HSE06 single point with band energies, 3 runs (24 atoms, 42 k-points, bands at 7 k-points, spin-polarised): 12 to 34 min each on 32 vCPUs (Intel Xeon), summing to 58 min.", "PBEsol+U single point, 3 runs (24 atoms, 12 k-points, spin-polarised): 29 to 72 s each on 4 vCPUs (Intel Xeon), summing to 2.4 min.", "PBEsol+U single point (24 atoms, 12 k-points, spin-polarised): 69 s on 16 vCPUs (Intel Xeon).", "PBEsol+U search for the lowest filling of the orbitals (24 atoms, 12 k-points, spin-polarised, light settings): 5.3 min on 4 vCPUs (Intel Xeon).", "Together these used 51 vCPU-hours."]}}